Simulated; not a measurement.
{"formula": "MnCO3", "space_group": "Pnma", "property": "electric field gradients and quadrupole couplings", "method": {"name": "r²SCAN+U (U = 1.7 eV on Mn)", "program": "dft", "known_error": "In our tests on 74 crystals, none a known magnet or with a U, 83 quadrupole couplings lay typically 10% from the measured ones, but small ones can be far off, and in four salts with nearly degenerate d orbitals Fe's Mössbauer splittings were mostly 1.6 to 3 times too large."}, "notes": ["The gradients are for atoms at rest. Vzz is the tensor's principal value of largest size. A coupling is the size of eQVzz/h, for the isotope's tabulated quadrupole moment Q (Stone, IAEA, INDC(NDS)-0833, 2021). A site's number counts its element's sites in the structure's order.", "The gradients are those of the magnetic state, whose order, uneven filling of the orbitals or slight distortion can give a site a gradient or an asymmetry that the structure's symmetry forbids. Where it makes a site's atoms differ, the largest is given. An NQR line leaves out the hyperfine field of that order, which would split it.", "The remaining notes are on the crystal's structure and ground state.", "In our tests on oxides of divalent Mn or Ni, the gap in r²SCAN with a U was mostly too narrow, by up to 1.8 eV.", "r²SCAN+U can choose the wrong magnetic order, or give one to a crystal that really has none."], "values": {"sites": {"Mn": {"Vzz_1e21_V_per_m2": 2.18, "asymmetry": 0.37, "Vzz_axis": "at 65° to its shortest bond (to O)", "isotope": "55Mn", "quadrupole_coupling_size_MHz": 17.4, "highest_NQR_line_MHz": 5.08}, "C": {"Vzz_1e21_V_per_m2": 3.07, "asymmetry": 0.04}, "O1": {"Vzz_1e21_V_per_m2": 11.3, "asymmetry": 0.61, "isotope": "17O", "quadrupole_coupling_size_MHz": 7.0, "highest_NQR_line_MHz": 1.98}, "O2": {"Vzz_1e21_V_per_m2": -14.4, "asymmetry": 0.76, "isotope": "17O", "quadrupole_coupling_size_MHz": 8.91, "highest_NQR_line_MHz": 2.45}}}, "structure": {"cell": {"a": 6.133, "b": 7.865, "c": 4.414}, "sites": [["Mn", "4a", 0, 0, 0], ["C", "4c", 0.134, 0.25, 0.4915], ["O", "4c", 0.0456, 0.25, 0.2288], ["O", "8d", 0.1815, 0.1081, 0.6216]], "relaxed_in": "r²SCAN+U (U = 1.7 eV on Mn)", "starting_structure": "a calculated one from the Open Quantum Materials Database"}, "ground_state": {"method": "r²SCAN+U", "program": "dft", "energy_above_hull_meV_per_atom": 32, "magnetic_order": "antiferromagnetic"}, "notes_on_the_results": {"notes": ["By Löwdin's projections, Mn's d orbitals hold 5.19 electrons, and dxy + dx²−y² − (dxz + dyz)/2 − dz² is +0.01, with z along the axis of Vzz. These counts move charge from anions to cations, so they compare only between sites with like neighbours, and to about 0.03 electron. A positive imbalance makes Vzz more positive, but uneven p orbitals, which aren't counted, often outweigh it.", "The remaining notes are on the crystal's structure and ground state.", "The crystal lies 32 meV per atom above another structure of this formula, a measured one (COD 2101387) in space group R-3c."]}, "run_times": {"this_property": ["r²SCAN+U single point with electric field gradients (20 atoms, 200 k-points, spin-polarised): 25 s on 16 vCPUs (AMD EPYC).", "r²SCAN+U single point (20 atoms, 200 k-points, spin-polarised): 26 s on 16 vCPUs (AMD EPYC).", "Together these used 14 vCPU-minutes."]}}